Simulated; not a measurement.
{"subject": "A step of wet etching: the Si–O bond of Si(CH₃)F₂–OSiH₃, attacked in water by H₃O⁺ (hydrolysis), with 3 further water molecules", "context": "The cluster is a free molecule that stands for one site of a low-k organosilicate, with no lattice to hold it. The etchant is met in acid baths. Clusters and etchants are crossed systematically, so this needn't be a workable etch, and one step's rate isn't a film's etch rate.", "cluster_smiles": "C[Si:1](F)(F)[O:2][SiH3]", "etchant_smiles": "[OH3+:3]", "numbered_atoms": "1 is the centre, 2 leaves it, and 3 or an atom like it attacks. Protons on N, O, S and halogens are free to move, so the names are of the starting forms.", "total_charge": 1, "method": {"search": "A learned potential (OrbMol-v2), with a correction for the solvent that we fitted to DFT, searched at random for the complexes, intermediates and saddles, with protons passing directly or by way of the other molecules. It kept only paths on which the named etchant breaks the named bond, though a water may bind the centre too, and which leave the cluster's other bonds whole. So an attack by another of the molecules, on another bond or on a capping group may be faster. Most of that search ran on a quicker network that we taught to copy the potential, which then refined the lowest. All structures are closed shells, so no path by way of radicals, or of the solid's own electrons and holes, was searched.", "structures_and_vibrations": "B3LYP-D4 in PySCF, in a C-PCM continuum of water with SMD's radii (but at least 2 Å for metals), then converged the lowest candidates, followed each saddle downhill to both its ends by relaxations in short steps, and gave the vibrations, by differences of its forces. Its basis is def2-SVP on H to F, and def2-TZVP on heavier atoms without the main groups' f functions, with diffuse functions on N, chalcogens and halogens. Every structure, vibration and energy here is from DFT or beyond. ", "energies": "Final energies are single points by PySCF, in the def2-TZVPD basis with density fitting, in SMD's continuum of water at 25 °C, with SMD18's radii for Br and I and at least 2 Å for each metal. Elements past Kr have def2's scalar-relativistic core potentials, and there is no other relativity, no spin–orbit coupling and no counterpoise correction. The second continuum is C-PCM, with 1.2 times the van der Waals radii (1.32 Å for H, and at least 2.4 Å for metals) and no surface tensions. The values in a vacuum are on the same structures. There most ions with two or more negative charges don't bind their last electrons, which only the basis holds in. CCSD(T) is a composite estimate of its basis limit in a vacuum, with ωB97M-V's solvation energy added: Hartree–Fock in quadruple zeta, MP2's correlation extrapolated from triple and quadruple zeta (both by PySCF), and Psi4's DLPNO-CCSD(T) less its local MP2 in triple zeta, with its normal cut-offs, but for a tight one on pairs and looser ones on triples. The bases are jun-cc-pV(n+d)Z for H, B to F and Al to Cl, cc-pwCVnZ for the d block, and aug-cc-pwCVnZ less its highest diffuse shell for the heavier p block, with core potentials from Cu on. The d block's outer cores and the heavier p block's d shells are correlated, and other cores are frozen. On 14 small reactions of ours, the local approximation was 0.014 eV (0.6% of their mean size) from canonical CCSD(T) on average, and at most 0.04 eV (3%), and bound every complex a little too weakly.", "charges_and_bond_orders": "Charges, Wiberg's bond orders (both in intrinsic atomic orbitals) and frontier levels are ωB97M-V's in SMD. Atoms are numbered by their lines in that point's own structure, and angles are in degrees.", "free_energies": "A free energy adds to each method's energy the zero-point and thermal terms of a rigid rotor and harmonic oscillator, with Grimme's free-rotor entropy for soft modes, at 1 mol/L. Each state is the lowest arrangement that was found for it, with no symmetry number or entropy of conformers, so values are for one bond. Changes of conformer and of hydrogen bonds, the moves of protons away from an intermediate's centre or within the reactants' and products' complexes, and a metal's uptake of water are all taken to be fast.", "barriers_and_rates": "The barrier is the largest rise in free energy along the path, from the separate reactants, their complex, or any intermediate that is reached before that rise's top. B3LYP-D4, with estimated thermal terms, judges which minima off the path are so reached. But where such a minimum seemed deep enough to raise the barrier, and its way in lay within about 30 kJ/mol of that top, ωB97M-V at 25 °C settles it for all methods. Every method's barrier is along the path that is lowest by ωB97M-V, which needn't be its own lowest. Rates are Eyring's, with no tunnelling or recrossing. The continuum is that of pure water at 25 °C at every temperature, which is a rough stand-in for a hot or concentrated bath, and its own entropy is counted in the energy. Bringing molecules together costs a gas's entropy here, so a barrier from the separate reactants probably grows too fast with temperature, by roughly 15 kJ/mol in 100 K, and these rates give no reliable activation energy."}, "known_errors": "These calculations missed their check against measurements, in every method. On 31 measured rates of molecules in water, ωB97M-V's barriers are 13 kJ/mol (17%) off on average, which is over a hundredfold in rate. It orders 49 of 53 clearly different pairs of molecules' rates rightly, but its differences are about as far off as the measured ones are large. Against 19 etch rates of Si, Ge and their compounds, each taken as one site's barrier, it's 27 kJ/mol (30%) off, and orders only 16 of 21 clear pairs rightly, so it doesn't predict selectivities. Its 22 activation energies are 30 kJ/mol (51%) too low on average. No molecule tested an oxidation, fluoride's attack on Si, or any bond of Si or Ge but Si–O, and nothing tested HfO₂, ZrO₂, a low-k film or any III–V compound but AlN. For Si–O bonds, ωB97M-V's barriers are 13 kJ/mol (19%) too high on average for four methylsiloxanes with H₃O⁺ and OH⁻, but 30 (30%) too low against six etch rates of silica. H₃O⁺ has to stay beside the bond, and one of its own few waters attacks, so its barrier is probably higher than in a bath. Water's own path also runs in such a bath, so a barrier above water's doesn't mean that this etchant slows the step. In our own tests, three new searches in place of the one, with an earlier and less thorough way of following them up, moved 102 barriers by 4 kJ/mol (6%) on average, 13 of them by over 10, and by at most 26. Converging and vibrating the structures again in a triple-zeta basis on every atom moved 21 smaller cases' barriers by 1.2 kJ/mol (1.4%) on average, and by at most 4. The forces leave out the grid's response. Adding it, on a finer grid, moved 34 structures' free energies by 0.3 kJ/mol on average (0.4% of a typical barrier), and by at most 3.", "separate_reactants": {"about": "The zero of every level is the cluster alone at 1 mol/L, and the etchant together with its waters at 1 mol/L, each in the continuum.", "cluster": {"centre": "Si2", "centre's_charge": 1.97, "centre's_neighbours": [{"atoms": "Si2–O5", "group": "O(Si), which leaves", "length_ang": 1.605, "bond_order": 0.78, "charge": -1.02, "hydrogen_bonds_accepted": 0}, {"atoms": "Si2–C1", "group": "CH₃", "length_ang": 1.823, "bond_order": 0.83, "charge": -0.95, "angle_from_the_leaving_atom": 114}, {"atoms": "Si2–F3", "group": "F", "length_ang": 1.613, "bond_order": 0.63, "charge": -0.58, "hydrogen_bonds_accepted": 0, "angle_from_the_leaving_atom": 108}, {"atoms": "Si2–F4", "group": "F", "length_ang": 1.613, "bond_order": 0.63, "charge": -0.58, "hydrogen_bonds_accepted": 0, "angle_from_the_leaving_atom": 108}], "highest_filled_eV": -11.465, "lowest_empty_eV": 0.799}, "etchant_with_its_waters": {"molecules": "H₃O⁺ + 3 H₂O", "highest_filled_eV": -12.24, "imaginary_modes_counted_as_real_per_cm": ["30i"]}}, "mechanism": "associative: the centre takes a new group, and the bond breaks afterwards", "lowest_path_found": [{"point": "the reactants' complex", "molecules": "Si₂CH₆OF₂ + H₃O⁺ + 3 H₂O", "energy_without_thermal_terms_by_ωB97M-V_kJ_per_mol": -21.6, "centre": "Si2", "centre's_charge": 1.96, "centre's_neighbours": [{"atoms": "Si2–O5", "group": "O(Si), which leaves", "length_ang": 1.598, "bond_order": 0.79, "charge": -1.01, "hydrogen_bonds_accepted": 0}, {"atoms": "Si2–C1", "group": "CH₃", "length_ang": 1.822, "bond_order": 0.84, "charge": -0.95, "angle_from_the_leaving_atom": 116}, {"atoms": "Si2–F3", "group": "F", "length_ang": 1.618, "bond_order": 0.62, "charge": -0.57, "hydrogen_bonds_accepted": 1, "angle_from_the_leaving_atom": 108}, {"atoms": "Si2–F4", "group": "F", "length_ang": 1.615, "bond_order": 0.63, "charge": -0.57, "hydrogen_bonds_accepted": 1, "angle_from_the_leaving_atom": 107}]}, {"point": "saddle 1", "what": "Between the two ends of its descents, Si2–O8 forms.", "unstable_mode_per_cm": "111i", "that_mode_mostly_changes": ["Si2–O8"], "free_energy_at_25_C_kJ_per_mol": {"ωB97M-V": 81.4, "PBE0-D3(BJ)": 87.1, "r²SCAN-D4": 82.8, "LC-ωPBE-D3(BJ)": 88.6, "CCSD(T)": 88.0, "ωB97M-V in C-PCM": 94.2}, "energy_without_thermal_terms_by_ωB97M-V_kJ_per_mol": 4.3, "note": "By ωB97M-V, with the thermal terms, it lies under a neighbouring minimum, and so is no barrier from that side.", "centre": "Si2", "centre's_charge": 1.9, "centre's_neighbours": [{"atoms": "Si2–O5", "group": "O(Si), which leaves", "length_ang": 1.658, "bond_order": 0.7, "charge": -0.99, "hydrogen_bonds_accepted": 1}, {"atoms": "Si2–C1", "group": "CH₃", "length_ang": 1.838, "bond_order": 0.84, "charge": -0.93, "angle_from_the_leaving_atom": 120}, {"atoms": "Si2–F3", "group": "F", "length_ang": 1.616, "bond_order": 0.64, "charge": -0.58, "hydrogen_bonds_accepted": 0, "angle_from_the_leaving_atom": 112}, {"atoms": "Si2–F4", "group": "F", "length_ang": 1.654, "bond_order": 0.57, "charge": -0.6, "hydrogen_bonds_accepted": 0, "angle_from_the_leaving_atom": 98}, {"atoms": "Si2–O8", "group": "OH₂", "length_ang": 2.34, "bond_order": 0.19, "charge": -0.74, "hydrogen_bonds_accepted": 0, "angle_from_the_leaving_atom": 86}]}, {"point": "intermediate 1", "what": "an adduct", "molecules": "Si₂CH₈O₂F₂ + H₃O⁺ + 2 H₂O", "free_energy_at_25_C_kJ_per_mol": {"ωB97M-V": 82.8, "PBE0-D3(BJ)": 87.4, "r²SCAN-D4": 82.8, "LC-ωPBE-D3(BJ)": 88.1, "CCSD(T)": 89.8, "ωB97M-V in C-PCM": 99.6}, "energy_without_thermal_terms_by_ωB97M-V_kJ_per_mol": 0.0, "centre": "Si2", "centre's_charge": 1.89, "centre's_neighbours": [{"atoms": "Si2–O5", "group": "O(Si), which leaves", "length_ang": 1.679, "bond_order": 0.67, "charge": -0.98, "hydrogen_bonds_accepted": 1}, {"atoms": "Si2–C1", "group": "CH₃", "length_ang": 1.85, "bond_order": 0.81, "charge": -0.93, "angle_from_the_leaving_atom": 121}, {"atoms": "Si2–F3", "group": "F", "length_ang": 1.632, "bond_order": 0.62, "charge": -0.59, "hydrogen_bonds_accepted": 0, "angle_from_the_leaving_atom": 114}, {"atoms": "Si2–F4", "group": "F", "length_ang": 1.688, "bond_order": 0.53, "charge": -0.62, "hydrogen_bonds_accepted": 0, "angle_from_the_leaving_atom": 93}, {"atoms": "Si2–O8", "group": "OH₂", "length_ang": 2.004, "bond_order": 0.34, "charge": -0.7, "hydrogen_bonds_accepted": 0, "angle_from_the_leaving_atom": 89}]}, {"point": "saddle 2", "what": "Between the two ends of its descents, H18 moves from O7 to O5.", "unstable_mode_per_cm": "372i", "that_mode_mostly_changes": ["O5–H18", "O7–H18"], "free_energy_at_25_C_kJ_per_mol": {"ωB97M-V": 97.3, "PBE0-D3(BJ)": 96.3, "r²SCAN-D4": 89.4, "LC-ωPBE-D3(BJ)": 96.2, "CCSD(T)": 105.8, "ωB97M-V in C-PCM": 108.6}, "energy_without_thermal_terms_by_ωB97M-V_kJ_per_mol": 31.7, "centre": "Si2", "centre's_charge": 1.9, "centre's_neighbours": [{"atoms": "Si2–O5", "group": "O(Si), which leaves", "length_ang": 1.83, "bond_order": 0.46, "charge": -0.94, "hydrogen_bonds_accepted": 1}, {"atoms": "Si2–C1", "group": "CH₃", "length_ang": 1.853, "bond_order": 0.8, "charge": -0.93, "angle_from_the_leaving_atom": 93}, {"atoms": "Si2–F3", "group": "F", "length_ang": 1.646, "bond_order": 0.6, "charge": -0.58, "hydrogen_bonds_accepted": 0, "angle_from_the_leaving_atom": 87}, {"atoms": "Si2–F4", "group": "F", "length_ang": 1.687, "bond_order": 0.53, "charge": -0.64, "hydrogen_bonds_accepted": 0, "angle_from_the_leaving_atom": 169}, {"atoms": "Si2–O9", "group": "OH₂", "length_ang": 1.746, "bond_order": 0.56, "charge": -0.7, "hydrogen_bonds_accepted": 0, "angle_from_the_leaving_atom": 86}], "other_changing_bonds": [{"atoms": "O5–H18", "length_ang": 1.266, "bond_order": 0.36}, {"atoms": "O7–H18", "length_ang": 1.159, "bond_order": 0.47}]}, {"point": "intermediate 2", "what": "an adduct", "molecules": "Si₂CH₉O₂F₂⁺ + 3 H₂O", "free_energy_at_25_C_kJ_per_mol": {"ωB97M-V": 87.1, "PBE0-D3(BJ)": 88.2, "r²SCAN-D4": 83.2, "LC-ωPBE-D3(BJ)": 87.6, "CCSD(T)": 94.4, "ωB97M-V in C-PCM": 93.8}, "energy_without_thermal_terms_by_ωB97M-V_kJ_per_mol": 20.7, "centre": "Si2", "centre's_charge": 1.91, "centre's_neighbours": [{"atoms": "Si2–O5", "group": "OH(Si), which leaves", "length_ang": 1.991, "bond_order": 0.33, "charge": -0.84, "hydrogen_bonds_accepted": 0}, {"atoms": "Si2–C1", "group": "CH₃", "length_ang": 1.845, "bond_order": 0.82, "charge": -0.93, "angle_from_the_leaving_atom": 89}, {"atoms": "Si2–F3", "group": "F", "length_ang": 1.663, "bond_order": 0.56, "charge": -0.62, "hydrogen_bonds_accepted": 0, "angle_from_the_leaving_atom": 171}, {"atoms": "Si2–F4", "group": "F", "length_ang": 1.632, "bond_order": 0.61, "charge": -0.57, "hydrogen_bonds_accepted": 0, "angle_from_the_leaving_atom": 82}, {"atoms": "Si2–O9", "group": "OH₂", "length_ang": 1.705, "bond_order": 0.61, "charge": -0.74, "hydrogen_bonds_accepted": 0, "angle_from_the_leaving_atom": 85}]}, {"point": "saddle 3", "what": "Between the two ends of its descents, Si2–O5 breaks and H23 moves from O9 to O8.", "unstable_mode_per_cm": "413i", "that_mode_mostly_changes": ["O8–H23", "O9–H23"], "free_energy_at_25_C_kJ_per_mol": {"ωB97M-V": 84.5, "PBE0-D3(BJ)": 85.1, "r²SCAN-D4": 79.3, "LC-ωPBE-D3(BJ)": 85.2, "CCSD(T)": 92.4, "ωB97M-V in C-PCM": 92.0}, "energy_without_thermal_terms_by_ωB97M-V_kJ_per_mol": 22.8, "note": "By ωB97M-V, with the thermal terms, it lies under a neighbouring minimum, and so is no barrier from that side.", "centre": "Si2", "centre's_charge": 1.91, "centre's_neighbours": [{"atoms": "Si2–O5", "group": "OH(Si), which leaves", "length_ang": 2.045, "bond_order": 0.3, "charge": -0.84, "hydrogen_bonds_accepted": 0}, {"atoms": "Si2–C1", "group": "CH₃", "length_ang": 1.844, "bond_order": 0.82, "charge": -0.93, "angle_from_the_leaving_atom": 88}, {"atoms": "Si2–F3", "group": "F", "length_ang": 1.631, "bond_order": 0.61, "charge": -0.57, "hydrogen_bonds_accepted": 0, "angle_from_the_leaving_atom": 81}, {"atoms": "Si2–F4", "group": "F", "length_ang": 1.663, "bond_order": 0.56, "charge": -0.62, "hydrogen_bonds_accepted": 0, "angle_from_the_leaving_atom": 172}, {"atoms": "Si2–O9", "group": "OH₂", "length_ang": 1.688, "bond_order": 0.65, "charge": -0.77, "hydrogen_bonds_accepted": 0, "angle_from_the_leaving_atom": 84}], "other_changing_bonds": [{"atoms": "O8–H23", "length_ang": 1.25, "bond_order": 0.38}, {"atoms": "O9–H23", "length_ang": 1.167, "bond_order": 0.45}], "other_imaginary_modes_counted_as_real_per_cm": ["82i"]}, {"point": "the products' complex", "molecules": "SiCH₄OF₂ + SiH₄O + H₃O⁺ + 2 H₂O", "energy_without_thermal_terms_by_ωB97M-V_kJ_per_mol": -6.4, "centre": "Si2", "centre's_charge": 1.96, "centre's_neighbours": [{"atoms": "Si2–O5", "group": "OH(Si), which leaves", "length_ang": 3.728, "bond_order": 0, "charge": -0.86, "hydrogen_bonds_accepted": 1}, {"atoms": "Si2–C1", "group": "CH₃", "length_ang": 1.821, "bond_order": 0.84, "charge": -0.95}, {"atoms": "Si2–F3", "group": "F", "length_ang": 1.619, "bond_order": 0.62, "charge": -0.57, "hydrogen_bonds_accepted": 1}, {"atoms": "Si2–F4", "group": "F", "length_ang": 1.61, "bond_order": 0.64, "charge": -0.58, "hydrogen_bonds_accepted": 0}, {"atoms": "Si2–O9", "group": "OH", "length_ang": 1.621, "bond_order": 0.79, "charge": -0.89, "hydrogen_bonds_accepted": 1}], "imaginary_modes_counted_as_real_per_cm": ["14i"]}], "barrier": {"range_over_the_methods_kJ_per_mol": 19.2, "that_range_as_percent_of_ωB97M-V's_barrier": 20, "by_ωB97M-V_it_runs": "from the separate reactants to saddle 2", "its_parts_by_ωB97M-V_kJ_per_mol": {"energy_in_a_vacuum": 64.9, "the_continuum": -33.2, "zero_point_energy": 5.1, "thermal_enthalpy": -5.5, "minus_T_times_entropy": 66.0}, "the_same_rise_by_the_structures'_B3LYP-D4_kJ_per_mol": 101.0}, "rates": [{"celsius": 25, "barrier_by_ωB97M-V_kJ_per_mol": 97.3, "log10_of_the_rate_per_second_with_1_mol_per_L_of_etchant": {"ωB97M-V": -4.3, "PBE0-D3(BJ)": -4.1, "r²SCAN-D4": -2.9, "LC-ωPBE-D3(BJ)": -4.1, "CCSD(T)": -5.7, "ωB97M-V in C-PCM": -6.2}, "log10_of_the_dilute_rate_constant_from_the_separate_reactants_by_ωB97M-V_L_per_mol_s": -4.3}, {"celsius": 80, "barrier_by_ωB97M-V_kJ_per_mol": 109.0, "log10_of_the_rate_per_second_with_1_mol_per_L_of_etchant": {"ωB97M-V": -3.3, "PBE0-D3(BJ)": -3.1, "r²SCAN-D4": -2.1, "LC-ωPBE-D3(BJ)": -3.1, "CCSD(T)": -4.5, "ωB97M-V in C-PCM": -4.9}}, {"celsius": 160, "barrier_by_ωB97M-V_kJ_per_mol": 125.8, "log10_of_the_rate_per_second_with_1_mol_per_L_of_etchant": {"ωB97M-V": -2.2, "PBE0-D3(BJ)": -2.1, "r²SCAN-D4": -1.3, "LC-ωPBE-D3(BJ)": -2.1, "CCSD(T)": -3.2, "ωB97M-V in C-PCM": -3.6}}], "another_path": {"mechanism": "associative: the centre takes a new group, and the bond breaks afterwards", "points": ["the reactants' complex", "saddle 1", "intermediate 1", {"point": "saddle 4", "what": "Between the two ends of its descents, H18 moves from O7 to O9 and H24 moves from O10 to O5.", "unstable_mode_per_cm": "188i", "that_mode_mostly_changes": ["O9–H18", "O7–H18"], "free_energy_at_25_C_kJ_per_mol": {"ωB97M-V": 100.0, "PBE0-D3(BJ)": 95.9, "r²SCAN-D4": 90.1, "LC-ωPBE-D3(BJ)": 96.8, "CCSD(T)": 110.8, "ωB97M-V in C-PCM": 114.6}, "energy_without_thermal_terms_by_ωB97M-V_kJ_per_mol": 28.8, "centre": "Si2", "centre's_charge": 1.89, "centre's_neighbours": [{"atoms": "Si2–O5", "group": "O(Si), which leaves", "length_ang": 1.794, "bond_order": 0.49, "charge": -0.98, "hydrogen_bonds_accepted": 1}, {"atoms": "Si2–C1", "group": "CH₃", "length_ang": 1.858, "bond_order": 0.8, "charge": -0.93, "angle_from_the_leaving_atom": 94}, {"atoms": "Si2–F3", "group": "F", "length_ang": 1.649, "bond_order": 0.59, "charge": -0.58, "hydrogen_bonds_accepted": 0, "angle_from_the_leaving_atom": 89}, {"atoms": "Si2–F4", "group": "F", "length_ang": 1.707, "bond_order": 0.51, "charge": -0.65, "hydrogen_bonds_accepted": 0, "angle_from_the_leaving_atom": 170}, {"atoms": "Si2–O7", "group": "OH₂", "length_ang": 1.745, "bond_order": 0.57, "charge": -0.73, "hydrogen_bonds_accepted": 0, "angle_from_the_leaving_atom": 86}], "other_changing_bonds": [{"atoms": "O5–H24", "length_ang": 1.415, "bond_order": 0.24}, {"atoms": "O7–H18", "length_ang": 1.147, "bond_order": 0.47}, {"atoms": "O9–H18", "length_ang": 1.27, "bond_order": 0.36}, {"atoms": "O10–H24", "length_ang": 1.07, "bond_order": 0.58}]}, {"point": "intermediate 3", "what": "an adduct", "molecules": "Si₂CH₈O₂F₂ + H₃O⁺ + 2 H₂O", "free_energy_at_25_C_kJ_per_mol": {"ωB97M-V": 85.5, "PBE0-D3(BJ)": 85.8, "r²SCAN-D4": 82.4, "LC-ωPBE-D3(BJ)": 86.3, "CCSD(T)": 94.5, "ωB97M-V in C-PCM": 94.7}, "energy_without_thermal_terms_by_ωB97M-V_kJ_per_mol": 10.8, "centre": "Si2", "centre's_charge": 1.9, "centre's_neighbours": [{"atoms": "Si2–O5", "group": "OH(Si), which leaves", "length_ang": 2.043, "bond_order": 0.3, "charge": -0.84, "hydrogen_bonds_accepted": 0}, {"atoms": "Si2–C1", "group": "CH₃", "length_ang": 1.848, "bond_order": 0.81, "charge": -0.93, "angle_from_the_leaving_atom": 88}, {"atoms": "Si2–F3", "group": "F", "length_ang": 1.635, "bond_order": 0.6, "charge": -0.58, "hydrogen_bonds_accepted": 0, "angle_from_the_leaving_atom": 81}, {"atoms": "Si2–F4", "group": "F", "length_ang": 1.672, "bond_order": 0.56, "charge": -0.63, "hydrogen_bonds_accepted": 0, "angle_from_the_leaving_atom": 172}, {"atoms": "Si2–O9", "group": "OH", "length_ang": 1.676, "bond_order": 0.69, "charge": -0.84, "hydrogen_bonds_accepted": 1, "angle_from_the_leaving_atom": 83}]}, {"point": "saddle 5", "what": "Between the two ends of its descents, Si2–O5 breaks.", "unstable_mode_per_cm": "114i", "that_mode_mostly_changes": ["Si2–O5"], "free_energy_at_25_C_kJ_per_mol": {"ωB97M-V": 80.3, "PBE0-D3(BJ)": 81.9, "r²SCAN-D4": 77.8, "LC-ωPBE-D3(BJ)": 83.3, "CCSD(T)": 89.0, "ωB97M-V in C-PCM": 86.5}, "energy_without_thermal_terms_by_ωB97M-V_kJ_per_mol": 12.8, "note": "By ωB97M-V, with the thermal terms, it lies under a neighbouring minimum, and so is no barrier from that side.", "centre": "Si2", "centre's_charge": 1.92, "centre's_neighbours": [{"atoms": "Si2–O5", "group": "OH(Si), which leaves", "length_ang": 2.251, "bond_order": 0.21, "charge": -0.86, "hydrogen_bonds_accepted": 0}, {"atoms": "Si2–C1", "group": "CH₃", "length_ang": 1.84, "bond_order": 0.83, "charge": -0.93, "angle_from_the_leaving_atom": 84}, {"atoms": "Si2–F3", "group": "F", "length_ang": 1.651, "bond_order": 0.58, "charge": -0.61, "hydrogen_bonds_accepted": 0, "angle_from_the_leaving_atom": 173}, {"atoms": "Si2–F4", "group": "F", "length_ang": 1.622, "bond_order": 0.62, "charge": -0.57, "hydrogen_bonds_accepted": 0, "angle_from_the_leaving_atom": 79}, {"atoms": "Si2–O8", "group": "OH", "length_ang": 1.664, "bond_order": 0.71, "charge": -0.85, "hydrogen_bonds_accepted": 1, "angle_from_the_leaving_atom": 80}]}, "the products' complex"], "barrier_at_25_C_kJ_per_mol": {"ωB97M-V": 100.0, "PBE0-D3(BJ)": 95.9, "r²SCAN-D4": 90.1, "LC-ωPBE-D3(BJ)": 96.8, "CCSD(T)": 110.8, "ωB97M-V in C-PCM": 114.6}}, "a_third_path": {"mechanism": "associative: the centre takes a new group, and the bond breaks afterwards", "points": ["the reactants' complex", "saddle 1", "intermediate 1", {"point": "saddle 6", "what": "Between the two ends of its descents, H23 moves from O9 to O8.", "unstable_mode_per_cm": "351i", "that_mode_mostly_changes": ["O9–H23", "O8–H23"], "free_energy_at_25_C_kJ_per_mol": {"ωB97M-V": 90.7, "PBE0-D3(BJ)": 90.0, "r²SCAN-D4": 80.9, "LC-ωPBE-D3(BJ)": 90.6, "CCSD(T)": 101.2, "ωB97M-V in C-PCM": 103.5}, "energy_without_thermal_terms_by_ωB97M-V_kJ_per_mol": 19.8, "note": "By ωB97M-V, with the thermal terms, it lies under a neighbouring minimum, and so is no barrier from that side.", "centre": "Si2", "centre's_charge": 1.88, "centre's_neighbours": [{"atoms": "Si2–O5", "group": "O(Si), which leaves", "length_ang": 1.705, "bond_order": 0.63, "charge": -0.97, "hydrogen_bonds_accepted": 1}, {"atoms": "Si2–C1", "group": "CH₃", "length_ang": 1.86, "bond_order": 0.79, "charge": -0.93, "angle_from_the_leaving_atom": 121}, {"atoms": "Si2–F3", "group": "F", "length_ang": 1.734, "bond_order": 0.47, "charge": -0.65, "hydrogen_bonds_accepted": 0, "angle_from_the_leaving_atom": 89}, {"atoms": "Si2–F4", "group": "F", "length_ang": 1.705, "bond_order": 0.49, "charge": -0.65, "hydrogen_bonds_accepted": 0, "angle_from_the_leaving_atom": 89}, {"atoms": "Si2–O9", "group": "OH", "length_ang": 1.735, "bond_order": 0.59, "charge": -0.76, "hydrogen_bonds_accepted": 1, "angle_from_the_leaving_atom": 117}], "other_changing_bonds": [{"atoms": "O8–H23", "length_ang": 1.19, "bond_order": 0.43}, {"atoms": "O9–H23", "length_ang": 1.22, "bond_order": 0.4}]}, {"point": "intermediate 4", "what": "an adduct", "molecules": "Si₂CH₇O₂F₂⁻ + 2 H₃O⁺ + H₂O", "free_energy_at_25_C_kJ_per_mol": {"ωB97M-V": 96.0, "PBE0-D3(BJ)": 95.9, "r²SCAN-D4": 87.0, "LC-ωPBE-D3(BJ)": 96.4, "CCSD(T)": 106.5, "ωB97M-V in C-PCM": 111.1}, "energy_without_thermal_terms_by_ωB97M-V_kJ_per_mol": 19.9, "centre": "Si2", "centre's_charge": 1.87, "centre's_neighbours": [{"atoms": "Si2–O5", "group": "O(Si), which leaves", "length_ang": 1.711, "bond_order": 0.62, "charge": -0.96, "hydrogen_bonds_accepted": 1}, {"atoms": "Si2–C1", "group": "CH₃", "length_ang": 1.862, "bond_order": 0.79, "charge": -0.93, "angle_from_the_leaving_atom": 120}, {"atoms": "Si2–F3", "group": "F", "length_ang": 1.743, "bond_order": 0.46, "charge": -0.65, "hydrogen_bonds_accepted": 0, "angle_from_the_leaving_atom": 89}, {"atoms": "Si2–F4", "group": "F", "length_ang": 1.71, "bond_order": 0.49, "charge": -0.66, "hydrogen_bonds_accepted": 0, "angle_from_the_leaving_atom": 89}, {"atoms": "Si2–O9", "group": "OH", "length_ang": 1.717, "bond_order": 0.63, "charge": -0.8, "hydrogen_bonds_accepted": 1, "angle_from_the_leaving_atom": 117}]}, {"point": "saddle 7", "what": "Between the two ends of its descents, H18 moves from O7 to O5.", "unstable_mode_per_cm": "388i", "that_mode_mostly_changes": ["O5–H18", "O7–H18"], "free_energy_at_25_C_kJ_per_mol": {"ωB97M-V": 100.4, "PBE0-D3(BJ)": 99.4, "r²SCAN-D4": 90.0, "LC-ωPBE-D3(BJ)": 99.8, "CCSD(T)": 110.6, "ωB97M-V in C-PCM": 111.3}, "energy_without_thermal_terms_by_ωB97M-V_kJ_per_mol": 33.5, "centre": "Si2", "centre's_charge": 1.88, "centre's_neighbours": [{"atoms": "Si2–O5", "group": "O(Si), which leaves", "length_ang": 1.748, "bond_order": 0.56, "charge": -0.89, "hydrogen_bonds_accepted": 1}, {"atoms": "Si2–C1", "group": "CH₃", "length_ang": 1.856, "bond_order": 0.8, "charge": -0.93, "angle_from_the_leaving_atom": 120}, {"atoms": "Si2–F3", "group": "F", "length_ang": 1.713, "bond_order": 0.5, "charge": -0.65, "hydrogen_bonds_accepted": 0, "angle_from_the_leaving_atom": 87}, {"atoms": "Si2–F4", "group": "F", "length_ang": 1.746, "bond_order": 0.44, "charge": -0.61, "hydrogen_bonds_accepted": 1, "angle_from_the_leaving_atom": 85}, {"atoms": "Si2–O9", "group": "OH", "length_ang": 1.692, "bond_order": 0.67, "charge": -0.83, "hydrogen_bonds_accepted": 1, "angle_from_the_leaving_atom": 118}], "other_changing_bonds": [{"atoms": "O5–H18", "length_ang": 1.211, "bond_order": 0.4}, {"atoms": "O7–H18", "length_ang": 1.207, "bond_order": 0.41}]}, "intermediate 3", "saddle 5", "the products' complex"], "barrier_at_25_C_kJ_per_mol": {"ωB97M-V": 100.4, "PBE0-D3(BJ)": 99.4, "r²SCAN-D4": 90.0, "LC-ωPBE-D3(BJ)": 99.8, "CCSD(T)": 110.6, "ωB97M-V in C-PCM": 111.3}}, "net_reaction": {"about": "That bond's reaction with the neutral reagent, between separate molecules in the continuum with no explicit water, each at 1 mol/L but for water, which is pure. Against eight measured equilibria, ωB97M-V's net reactions are 28 kJ/mol (109%) too favourable for the four in which HF replaces a borate's OH, and 6 (47%) off on average for the rest.", "smiles": "C[Si](F)(F)O[SiH3] + O >> C[Si](O)(F)F + O[SiH3]", "free_energy_at_25_C_kJ_per_mol": {"ωB97M-V": 4.1, "PBE0-D3(BJ)": 4.6, "r²SCAN-D4": 3.5, "LC-ωPBE-D3(BJ)": 5.9, "CCSD(T)": 6.8, "ωB97M-V in C-PCM": 4.7}, "energy_without_thermal_terms_by_ωB97M-V_kJ_per_mol": 17.0}, "starts_in_the_search": 10239, "series": ["Si–OSiH₃, with F or CH₃ on the centre, in which what changes is the number of CH₃ groups on the centre", "Si(CH₃)F₂–OSiH₃ with each etchant"], "structures_ang": {"the separate cluster": ["C -0.012 0.998 1.955", "Si -0.721 0.014 0.593", "F -1.211 -1.431 1.115", "F -2.076 0.685 0.035", "O 0.274 -0.210 -0.646", "Si 0.730 -0.794 -2.125", "H 0.265 2.000 1.593", "H 0.892 0.505 2.346", "H -0.739 1.106 2.775", "H -0.249 -0.353 -3.145", "H 2.070 -0.247 -2.428", "H 0.777 -2.272 -2.069"], "the reactants' complex": ["C -0.350 1.324 3.168", "Si -0.027 0.582 1.535", "F 0.581 -0.909 1.695", "F 1.155 1.375 0.770", "O -1.269 0.503 0.533", "Si -2.710 0.045 -0.135", "O -0.384 1.021 -2.488", "O 1.228 -0.947 -2.070", "O 0.189 -2.736 -0.541", "O 3.223 0.061 -0.797", "H -0.709 2.359 3.048", "H 0.566 1.335 3.778", "H -1.122 0.745 3.698", "H -2.483 -1.119 -1.018", "H -3.643 -0.321 0.956", "H -3.246 1.188 -0.903", "H 0.582 -0.170 -2.226", "H -0.208 1.443 -3.344", "H -0.257 1.723 -1.829", "H 2.038 -0.579 -1.563", "H 0.775 -1.648 -1.475", "H -0.754 -2.888 -0.720", "H 0.220 -2.372 0.361", "H 2.820 0.579 -0.079", "H 3.785 -0.595 -0.354"], "saddle 1": ["C 1.182 2.428 0.262", "Si 1.022 0.919 1.300", "F 2.304 -0.013 1.610", "F 0.903 1.548 2.825", "O -0.395 0.058 1.306", "Si -1.407 -0.305 2.606", "O -0.581 0.639 -2.698", "O 1.431 -0.113 -0.760", "O 0.328 -2.794 -1.014", "O -1.484 -0.973 -0.909", "H 0.488 2.393 -0.590", "H 0.965 3.324 0.862", "H 2.205 2.508 -0.137", "H -2.052 0.930 3.099", "H -2.417 -1.234 2.059", "H -0.623 -0.955 3.677", "H -0.954 1.536 -2.691", "H -0.597 0.353 -3.626", "H -1.248 -0.346 -1.681", "H 1.272 -1.077 -0.773", "H 0.895 0.232 -1.501", "H 0.454 -3.307 -1.829", "H 0.303 -3.447 -0.295", "H -0.873 -1.786 -1.011", "H -1.121 -0.517 -0.092"], "intermediate 1": ["C 1.303 2.400 0.378", "Si 1.049 0.717 1.105", "F 2.268 -0.332 1.384", "F 1.027 1.188 2.726", "O -0.479 0.025 1.183", "Si -1.517 0.002 2.507", "O -0.810 0.559 -2.544", "O 1.242 -0.006 -0.754", "O 0.647 -2.698 -1.091", "O -1.515 -1.283 -0.861", "H 0.767 2.523 -0.575", "H 0.978 3.184 1.076", "H 2.377 2.547 0.173", "H -1.856 1.379 2.925", "H -2.730 -0.689 2.016", "H -0.922 -0.761 3.625", "H -1.293 1.401 -2.511", "H -0.701 0.353 -3.487", "H -1.403 -0.612 -1.616", "H 1.224 -0.988 -0.854", "H 0.620 0.339 -1.438", "H 0.867 -3.153 -1.920", "H 0.825 -3.339 -0.383", "H -0.790 -1.978 -1.013", "H -1.179 -0.777 -0.051"], "saddle 2": ["C 1.304 0.207 2.184", "Si 0.328 -0.890 1.055", "F 0.864 -2.396 0.660", "F -0.687 -1.563 2.223", "O 1.199 -0.292 -0.439", "Si 2.002 -1.204 -1.594", "O 0.948 2.076 -0.874", "O -3.467 -0.439 1.234", "O -1.129 -0.309 0.287", "O -1.373 1.246 -1.815", "H 1.147 1.261 1.903", "H 2.380 0.002 2.062", "H 1.031 0.081 3.241", "H 2.451 -0.230 -2.615", "H 1.087 -2.190 -2.210", "H 3.173 -1.884 -1.001", "H 0.076 2.038 -1.358", "H 1.147 0.955 -0.654", "H 1.615 2.427 -1.490", "H -3.551 0.051 2.069", "H -3.739 -1.348 1.448", "H -1.183 0.239 -0.559", "H -2.068 -0.394 0.723", "H -1.342 0.818 -2.687", "H -2.210 1.740 -1.793"], "intermediate 2": ["C 2.189 -0.297 1.062", "Si 0.373 -0.521 1.293", "F 0.229 -0.089 2.892", "F -0.282 -1.993 1.552", "O 0.243 -1.097 -0.610", "Si -0.671 -2.384 -1.236", "O 1.136 0.588 -2.386", "O -1.295 1.514 -1.435", "O -0.740 0.687 0.833", "O -1.781 2.347 2.424", "H 2.388 0.374 0.212", "H 2.663 0.119 1.962", "H 2.656 -1.267 0.827", "H -2.056 -2.270 -0.739", "H -0.615 -2.213 -2.704", "H -0.054 -3.661 -0.828", "H 1.929 1.086 -2.126", "H 0.666 -0.483 -1.294", "H 1.321 0.239 -3.273", "H -2.032 1.033 -1.847", "H -0.501 1.306 -1.978", "H -0.997 0.993 -0.159", "H -1.142 1.345 1.531", "H -1.148 2.704 3.070", "H -2.482 1.939 2.959"], "saddle 3": ["C -1.391 1.207 1.562", "Si 0.199 1.303 0.632", "F 1.623 1.434 1.416", "F 0.190 2.906 0.191", "O 0.489 -0.669 1.089", "Si 1.932 -1.395 1.597", "O 0.272 2.341 -2.995", "O 0.043 -1.453 -1.871", "O 0.319 0.771 -0.966", "O -1.394 -2.310 0.242", "H -1.968 2.137 1.466", "H -2.002 0.367 1.198", "H -1.185 1.025 2.629", "H 2.240 -0.955 2.972", "H 1.677 -2.851 1.555", "H 3.013 -1.022 0.663", "H -0.570 2.819 -3.080", "H -0.265 -1.291 0.859", "H 0.950 3.036 -2.961", "H -0.578 -1.917 -1.252", "H -0.403 -1.400 -2.733", "H 0.298 1.452 -1.731", "H 0.198 -0.307 -1.398", "H -1.379 -3.224 0.571", "H -2.310 -2.004 0.347"], "the products' complex": ["C 0.977 2.691 1.025", "Si 1.325 1.637 -0.419", "F 0.251 1.887 -1.605", "F 2.722 2.013 -1.126", "O -0.807 -0.886 1.310", "Si -1.001 -0.876 2.966", "O -2.375 -1.191 -0.683", "O 1.452 -1.782 -1.948", "O 1.326 0.060 -0.043", "O -0.954 -0.639 -2.630", "H 0.961 3.753 0.738", "H 0.000 2.425 1.458", "H 1.751 2.543 1.795", "H 0.020 -1.740 3.606", "H -2.359 -1.407 3.208", "H -0.879 0.505 3.492", "H -1.768 -0.935 -1.541", "H -3.119 -0.564 -0.632", "H -1.800 -1.065 0.157", "H 1.428 -2.705 -1.646", "H 2.194 -1.731 -2.573", "H 0.031 -0.554 0.896", "H 1.453 -0.646 -0.740", "H -0.092 -1.101 -2.480", "H -0.736 0.309 -2.586"], "saddle 4": ["C 0.698 -0.291 2.649", "Si 0.113 -1.445 1.316", "F -1.245 -2.357 1.525", "F 1.059 -2.771 1.826", "O -0.887 -0.203 0.494", "Si -2.471 -0.289 -0.003", "O 0.960 -1.585 -0.204", "O 0.996 2.050 -2.235", "O 0.615 -0.633 -2.395", "O 0.129 2.044 0.195", "H 1.470 0.377 2.229", "H 1.145 -0.826 3.499", "H -0.122 0.348 3.009", "H -3.394 -0.388 1.152", "H -2.740 0.971 -0.736", "H -2.679 -1.442 -0.911", "H 1.924 2.310 -2.366", "H 0.752 -1.104 -1.224", "H 1.660 -2.257 -0.260", "H 0.513 2.099 -0.749", "H 0.477 2.616 -2.832", "H -0.269 -0.822 -2.751", "H 0.720 0.355 -2.395", "H -0.283 1.067 0.339", "H 0.858 2.174 0.828"], "intermediate 3": ["C -1.902 1.150 1.781", "Si -0.534 -0.078 1.963", "F -0.893 -1.671 2.045", "F -0.272 0.037 3.611", "O -0.709 -0.451 -0.037", "Si -1.076 -1.912 -0.801", "O -0.299 1.596 -1.635", "O 1.877 0.172 -2.455", "O 1.050 0.283 1.554", "O 2.580 -0.707 -0.252", "H -2.072 1.706 2.714", "H -1.679 1.864 0.974", "H -2.833 0.627 1.507", "H -1.093 -1.612 -2.249", "H -0.027 -2.902 -0.484", "H -2.401 -2.381 -0.348", "H -1.027 1.792 -2.248", "H -0.581 0.354 -0.627", "H -0.116 2.430 -1.171", "H 2.567 0.724 -2.858", "H 1.112 0.773 -2.274", "H 1.609 0.545 2.304", "H 1.944 -0.329 0.456", "H 2.289 -0.333 -1.219", "H 2.485 -1.676 -0.251"], "saddle 5": ["C -1.048 1.102 2.379", "Si -0.392 -0.585 2.045", "F -0.053 -1.145 3.561", "F -1.454 -1.752 1.665", "O -0.830 -0.085 -0.106", "Si -1.863 -0.885 -1.148", "O 1.778 -1.580 -0.998", "O 1.117 -0.818 1.386", "O 1.750 0.337 -2.546", "O 0.401 2.114 -0.992", "H -2.113 1.152 2.103", "H -0.512 1.853 1.781", "H -0.946 1.353 3.445", "H -1.791 -0.195 -2.458", "H -3.245 -0.834 -0.622", "H -1.427 -2.291 -1.285", "H 1.775 -0.742 -1.690", "H 1.511 -1.262 -0.069", "H 0.939 2.565 -0.320", "H 1.799 -1.119 2.010", "H 2.681 -1.940 -0.942", "H 1.216 0.134 -3.332", "H 1.272 1.065 -2.072", "H -0.167 2.801 -1.376", "H -0.399 0.757 -0.418"], "saddle 6": ["C 2.767 1.414 0.165", "Si 1.011 0.853 0.417", "F 0.542 2.362 1.132", "F 1.255 -0.736 -0.151", "O -0.163 1.084 -0.797", "Si -1.058 2.461 -1.132", "O -0.795 -1.045 -2.052", "O -0.211 -2.199 2.046", "O 0.473 0.107 1.888", "O -1.375 -2.842 -0.302", "H 2.786 2.400 -0.325", "H 3.361 0.707 -0.431", "H 3.257 1.535 1.145", "H -0.170 3.620 -1.365", "H -2.030 2.748 -0.056", "H -1.791 2.136 -2.379", "H -1.047 -1.765 -1.363", "H -0.526 -0.177 -1.552", "H -1.578 -0.862 -2.602", "H -0.676 -2.457 1.200", "H -0.851 -2.317 2.769", "H 0.092 0.688 2.566", "H 0.119 -1.057 1.983", "H -1.053 -3.712 -0.596", "H -2.338 -2.944 -0.206"], "intermediate 4": ["C 2.765 1.430 0.166", "Si 1.015 0.850 0.428", "F 0.538 2.376 1.120", "F 1.271 -0.733 -0.164", "O -0.162 1.078 -0.792", "Si -1.047 2.461 -1.126", "O -0.797 -1.035 -2.043", "O -0.230 -2.224 2.025", "O 0.493 0.106 1.885", "O -1.375 -2.843 -0.280", "H 2.767 2.363 -0.422", "H 3.394 0.689 -0.348", "H 3.229 1.666 1.138", "H -0.154 3.614 -1.368", "H -2.019 2.760 -0.052", "H -1.785 2.137 -2.371", "H -1.045 -1.752 -1.357", "H -0.524 -0.163 -1.539", "H -1.584 -0.852 -2.588", "H -0.697 -2.471 1.165", "H -0.873 -2.330 2.749", "H 0.129 0.698 2.561", "H 0.087 -1.170 1.977", "H -1.058 -3.714 -0.579", "H -2.339 -2.940 -0.185"], "saddle 7": ["C -1.468 1.228 -1.646", "Si -0.459 0.778 -0.155", "F -0.341 2.369 0.470", "F -0.344 -0.896 -0.636", "O 1.286 0.785 -0.262", "Si 2.302 -0.507 -0.709", "O 2.363 2.863 0.342", "O -1.760 -2.030 2.172", "O -1.151 0.253 1.297", "O -0.730 -3.392 0.338", "H -2.278 0.499 -1.802", "H -0.824 1.190 -2.541", "H -1.900 2.237 -1.578", "H 2.179 -1.614 0.257", "H 3.652 0.094 -0.630", "H 2.012 -0.932 -2.091", "H 2.843 3.247 -0.414", "H 1.833 1.827 0.022", "H 1.636 3.480 0.549", "H -1.394 -2.694 1.444", "H -2.730 -2.119 2.208", "H -1.317 0.954 1.947", "H -1.536 -1.074 1.817", "H -0.532 -2.609 -0.220", "H -1.347 -3.936 -0.178"]}, "run_times": ["search by a learned potential (OrbMol-v2) plus a model of solvation (25 atoms): 1,399 s on 32 vCPUs (Intel Xeon).", "convergence of saddles, with the descents to their ends, by B3LYP-D4 in C-PCM water, in PySCF, 8 runs (25 atoms): 182 to 610 s each on 8 vCPUs (AMD EPYC, Intel Xeon).", "relaxation of the lowest candidates by B3LYP-D4 in C-PCM water, in PySCF, 6 runs (25 atoms): 209 to 535 s each on 8 vCPUs (AMD EPYC, Intel Xeon).", "vibrations by B3LYP-D4 in C-PCM water, in PySCF, 13 runs (25 atoms): 441 to 1,025 s each on 16 vCPUs (AMD EPYC, Intel Xeon).", "def2-TZVPD single points in PySCF, in four functionals in SMD water, and in ωB97M-V also in C-PCM and a vacuum, 18 runs (3 to 25 atoms): 18 to 1,202 s each on 4 vCPUs (AMD EPYC, Intel Xeon).", "search by a learned potential (OrbMol-v2) plus a model of solvation, 2 runs (12 to 13 atoms): 91 to 310 s each on 16 vCPUs (AMD EPYC).", "relaxation of the lowest candidates by B3LYP-D4 in C-PCM water, in PySCF, 5 runs (3 to 13 atoms): 17 to 420 s each on 4 vCPUs (AMD EPYC, Intel Xeon).", "vibrations by B3LYP-D4 in C-PCM water, in PySCF, 5 runs (3 to 13 atoms): 7 to 296 s each on 4 vCPUs (AMD EPYC, Intel Xeon).", "search by a learned potential (OrbMol-v2) plus a model of solvation, 3 runs (3 to 9 atoms): 10 to 171 s each on 4 vCPUs (AMD EPYC)."]}